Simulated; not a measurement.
{"subject": "Segregation of As in place of Si to the coincidence interface of C54 TiSi2(001) with N-terminated TiN(111)", "series": ["Guests in place of Si at the coincidence interface of C54 TiSi2(001) with N-terminated TiN(111), in which the guest changes", "As in place of Si at the interfaces of TiSi2 (C54), in which the other material or the faces that meet changes"], "method": "Plane-wave PAW r²SCAN, at a cutoff of 510 eV, with no spin–orbit coupling, zero-point energy or entropy. The periodic cell has 253 sites and one guest for every 1.38 nm² of the interface, 12.6 Å from its images. Its size is fixed, and its second interface, whose atoms are held, is 11.9 Å away across the TiSi2. The learned potential PET-MAD proposed forms at the interface from 114 starts. r²SCAN relaxed 11 of those forms, mostly the likeliest to be lowest. The perfect crystal, in a cell of 96 sites, was searched likewise. Throughout, the perfect crystal included, the guest replaces one Si atom. It may prefer another sort of site, which isn't compared here. A guest beside a vacancy wasn't tried, and a large one may lie lower there. Nor was it tried on the sites of the TiN or inside that, where it may lie lower. Relaxations ran to 0.015 eV/Å, looser than the program's default, on 4 k-points with a Gaussian smearing of 0.25 eV. Each energy is a single point on 21 k-points, at a smearing of 0.15 eV, with a search for lower electronic states, extrapolated to no smearing. In those the program solves a few k-points and interpolates to the rest, which isn't its default, and the search's trials take a coarser mesh. The other cells' meshes are about as dense. The other methods are such single points on r²SCAN's lowest structures, scaled to their own volume of TiSi2: PBEsol (480 eV, lengths × 0.996) and RPBE (480 eV, lengths × 1.0114). Neighbours are an element's atoms up to 1.25 times as far as its nearest. A segregation energy is a form's energy less that of the guest's lowest form in the perfect crystal, so a negative one means that the interface binds it. Whether the guest would dissolve or precipitate isn't tested.", "known_errors": "In our tests on 6 cases at interfaces, twice the area moved the lowest segregation energy by 0.04 eV on average (8% of the mean size, and at most 0.11 eV), and the change in the work of separation by 0.07 eV on average (8% of the mean size, and at most 0.18 eV). Harder searches on other potentials found a form over 0.05 eV lower, in the bulk or at the interface, in none of 20 random cases, and on the faces in 4 of 20. None of those tests had a compound wire or SiO2. ", "lab_check": "Too few measurements could be compared to pass or fail our segregation energies at interfaces. Against the only one, a loosely measured enthalpy at Al's interface with Al₂O₃, r²SCAN bound the guest too weakly, by 57% of the measured size.", "clean_interface": {"method": "r²SCAN", "surface_cells_of_wire_and_partner": [7, 19], "angle_between_their_shortest_lattice_vectors_deg": 4.2, "wire_strain_percent": 0, "partner_principal_strains_percent": [-3.1, -3.6], "wire_thickness_A": 11.9, "partner_thickness_A": 9.1, "wire_atoms_in_a_full_layer": 21, "wire_atoms_added_at_the_interface": -6, "wires_outer_layers": [{"atoms": 15, "spacing_from_the_partners_first_layer_A": 1.25}], "pairs_across_the_interface": {"Si-N": {"shortest_A": 1.71, "within_2.18_A": {"pairs_per_nm2": 8.7, "mean_A": 1.79}}, "Si-Ti": {"shortest_A": 2.63, "within_3.25_A": {"pairs_per_nm2": 7.3, "mean_A": 2.9}}, "Ti-N": {"shortest_A": 1.96, "within_2.77_A": {"pairs_per_nm2": 17.4, "mean_A": 2.04}}, "Ti-Ti": {"shortest_A": 2.81, "within_3.84_A": {"pairs_per_nm2": 17.4, "mean_A": 2.94}}}, "parted_face": "The faces keep the interface's own arrangement or number of atoms, so they aren't both perfect.", "work_of_adhesion_against_a_perfect_face_J_m2": 3.46, "work_of_parting_one_layer_within_the_wire_J_m2": 2.88, "doubts": ["Some of these results are doubtful; see the notes after them."], "found_by": "learned potentials' searches over translations and the number of the wire's formula units, with the lowest forms relaxed in r²SCAN. The orientation and termination were chosen, and the interface was kept sharp.", "antisites": "The clean interface already has Ti on a site of the crystal's Si (0.5 Å from the plane) and Si on sites of the crystal's Ti (2.7 to 3.0 Å from the plane). Sites here are named by their atoms in the clean cell. So a guest or vacancy in such an atom's place is really on the other sublattice, and its binding includes that antisite's removal, while the other element in its place restores the crystal's order.", "notes_on_the_results": {"doubts": ["At this strain the bare N-terminated face is metastable. "]}}, "in_the_perfect_crystal": [{"form": "in place of Si", "r²SCAN": {"site_without_the_guest": {"neighbours": "5 Si at a mean 2.66 Å and 5 Ti at a mean 2.67 Å", "Voronoi_volume_A3": 13.9}, "guest_to_neighbours_A": {"Ti": [2.54, 2.54, 2.72, 2.72, 2.78], "Si": [2.6, 2.6, 2.72, 2.88, 2.88, 3.21, 3.21, 3.22, 3.22]}, "guest_Voronoi_volume_A3": 14.4, "largest_move_of_the_host_A": 0.09, "guest_Bader_charge_e": -0.95}}], "at_the_interface": [{"form": "in place of Si, 2.6 Å from the plane", "such_places_per_nm2": 0.73, "r²SCAN": {"site_without_the_guest": {"neighbours": "3 Si at a mean 2.48 Å, 5 Ti at a mean 2.71 Å and 1 N at a mean 3.29 Å", "Voronoi_volume_A3": 15.0}, "guest_to_neighbours_A": {"Si": [2.46, 2.67, 2.91], "Ti": [2.6, 2.62, 2.72, 2.73, 2.84], "N": [3.24]}, "guest_Voronoi_volume_A3": 16.3, "largest_move_of_the_host_A": 0.7, "guest_Bader_charge_e": -1.12, "segregation_energy_eV": -0.26}}, {"form": "in place of Si, 2.6 Å from the plane", "such_places_per_nm2": 0.73, "r²SCAN": {"site_without_the_guest": {"neighbours": "5 Si at a mean 2.63 Å and 3 Ti at a mean 2.60 Å", "Voronoi_volume_A3": 15.9}, "guest_to_neighbours_A": {"Si": [2.42, 2.62, 2.94, 2.96], "Ti": [2.58, 2.58, 2.63]}, "guest_Voronoi_volume_A3": 17.7, "largest_move_of_the_host_A": 0.73, "guest_Bader_charge_e": -0.84, "segregation_energy_eV": -0.25}}, {"form": "in place of Si, 2.8 Å from the plane", "such_places_per_nm2": 0.73, "r²SCAN": {"site_without_the_guest": {"neighbours": "4 Ti at a mean 2.60 Å, 5 Si at a mean 2.75 Å and 2 N at a mean 3.73 Å", "Voronoi_volume_A3": 15.5}, "guest_to_neighbours_A": {"Ti": [2.51, 2.52, 2.57, 2.73], "Si": [2.58, 2.7, 2.9, 2.98, 3.06], "N": [3.28, 4.02]}, "guest_Voronoi_volume_A3": 16.2, "largest_move_of_the_host_A": 0.14, "guest_Bader_charge_e": -0.95, "segregation_energy_eV": -0.24}}, {"form": "off its site, 2.2 Å from the plane, with one Si site left empty 1.5 Å away", "such_places_per_nm2": 0.73, "r²SCAN": {"site_without_the_guest": {"neighbours": "4 Si at a mean 2.46 Å and 3 Ti at a mean 2.64 Å", "Voronoi_volume_A3": 14.4}, "guest_off_that_site_A": 1.54, "guest_to_neighbours_A": {"Si": [2.45, 2.68, 2.68, 2.76, 3.04], "Ti": [2.58, 2.66, 2.67, 2.81], "N": [3.06, 3.32, 3.58]}, "guest_Voronoi_volume_A3": 15.8, "largest_move_of_the_host_A": 0.98, "guest_Bader_charge_e": -0.97, "segregation_energy_eV": -0.09}}, {"form": "in place of Si, 2.2 Å from the plane", "such_places_per_nm2": 0.73, "r²SCAN": {"site_without_the_guest": {"neighbours": "6 Si at a mean 2.66 Å and 3 Ti at a mean 2.74 Å", "Voronoi_volume_A3": 16.0}, "guest_off_that_site_A": 1.08, "guest_to_neighbours_A": {"Si": [2.49, 2.68, 2.75, 2.89], "Ti": [2.73, 2.78, 2.91, 2.95, 3.19], "N": [3.07, 3.37, 3.73]}, "guest_Voronoi_volume_A3": 17.0, "largest_move_of_the_host_A": 0.66, "guest_Bader_charge_e": -0.81, "segregation_energy_eV": 0.12}}, {"form": "off its site, 2.4 Å from the plane, with one Si site left empty 1.6 Å away", "such_places_per_nm2": 0.73, "r²SCAN": {"site_without_the_guest": {"neighbours": "6 Si at a mean 2.56 Å, 4 Ti at a mean 2.67 Å and 1 N at a mean 3.26 Å", "Voronoi_volume_A3": 13.3}, "guest_off_that_site_A": 1.61, "guest_to_neighbours_A": {"Si": [2.45, 2.67], "Ti": [2.5, 2.51, 2.58], "N": [3.24, 3.43, 3.56]}, "guest_Voronoi_volume_A3": 18.1, "largest_move_of_the_host_A": 1.64, "guest_Bader_charge_e": -0.91, "segregation_energy_eV": 0.19}}, {"form": "in place of Si, 3.0 Å from the plane (the roomiest site)", "such_places_per_nm2": 0.73, "r²SCAN": {"site_without_the_guest": {"neighbours": "5 Si at a mean 2.61 Å and 4 Ti at a mean 2.95 Å", "Voronoi_volume_A3": 16.6}, "guest_to_neighbours_A": {"Si": [2.39, 2.42, 2.88, 2.92], "Ti": [2.83, 2.88, 2.92, 3.27]}, "guest_Voronoi_volume_A3": 17.7, "largest_move_of_the_host_A": 0.43, "guest_Bader_charge_e": -0.93, "segregation_energy_eV": 0.23}}, {"form": "in place of Si, 1.0 Å from the plane (the tightest site)", "such_places_per_nm2": 0.73, "r²SCAN": {"site_without_the_guest": {"neighbours": "2 N at a mean 1.79 Å", "Voronoi_volume_A3": 11.6}, "guest_off_that_site_A": 0.68, "guest_to_neighbours_A": {"N": [1.96], "Si": [2.39, 2.45, 2.72], "Ti": [2.46, 2.68, 2.9]}, "guest_Voronoi_volume_A3": 14.1, "largest_move_of_the_host_A": 0.55, "guest_Bader_charge_e": -0.33, "segregation_energy_eV": 1.23}}], "lowest_form": {"segregation_energy_eV": {"r²SCAN": -0.26, "PBEsol": -0.21, "RPBE": -0.24}, "agreement": "The methods agree on the sign. In r²SCAN, PBEsol and RPBE the interface binds the guest. They span 0.05 eV, or 19% of the largest."}, "cohesion": {"method": "The cell is parted between its two materials by 13 Å of vacuum, with a dipole correction, and relaxed. The change in the work of separation is the guest's energy on the faces less that in its lowest form at the interface (Rice and Wang's measure), so a positive one strengthens it and a negative one embrittles it. This is ideal brittle parting, with no plasticity, and it matters only as far as the guest gathers there. r²SCAN relaxed 4 of the potential's forms on the faces. The two materials stay joined at the cell's second interface.", "lab_check": "This sort missed its lab check, of the sign of a guest's effect on adhesion. With the guest in the lowest form that counted on either face, r²SCAN (in some cases r²SCAN+rVV10) had the right sign in 12 of 13 cases where it lowers a measured adhesion, and in 6 of 11 where it raises one (3 of 11 before we found values on oxides' faces unsound, and stopped counting them). With the guest kept on the wire's face those were 9 of 13 and 9 of 11. Most of the measurements are loose, and a bare face can be far more reactive than a real one.", "doubts": ["Some of these results are doubtful; see the notes after them."], "with_the_guest_on_the_face_of_the_wire": {"form": "in place of Si, in the outermost plane of the face of TiSi2", "r²SCAN": {"site_without_the_guest": {"neighbours": "1 Si at a mean 2.31 Å and 3 Ti at a mean 2.56 Å"}, "guest_to_neighbours_A": {"Si": [2.38], "Ti": [2.57, 2.6, 2.66]}, "largest_move_of_the_host_A": 0.33, "guest_Bader_charge_e": -1.17, "change_in_work_function_eV": 0.0, "segregation_energy_eV": -1.5}, "change_in_work_of_separation_eV_per_guest": {"r²SCAN": -1.24, "PBEsol": -1.13, "RPBE": -1.2}, "at_this_coverage": {"r²SCAN": {"J_m2": -0.14, "percent_of_the_clean_work": -3.3}}, "agreement": "The methods agree on the sign. In r²SCAN, PBEsol and RPBE it lowers the work of this parting, which may not be the easiest. They span 0.11 eV, or 9% of the largest."}, "with_the_guest_on_the_face_of_the_other_material": "No form there counted, so there's no value, though that parting may be the easier one.", "notes_on_the_results": {"doubts": ["In r²SCAN and RPBE, on the faces, the cell without the guest is magnetic, which may be an artefact.", "The clean TiSi2 parts more easily within itself, so this isn't where the joint would break, and its own atoms may also gain by staying on the other face.", "So its faces are metastable, and the value of a guest that disturbs them is unsure by up to about 3.9 eV."]}}, "structure": {"about": "The lowest form at the interface, relaxed in r²SCAN, in Å, from the guest outwards. The interface is normal to z.", "cell": [[11.873, 4.132, 0.0], [2.315, 12.397, 0.0], [0.306, 0.094, 21.004]], "atoms": "As 0.00 0.00 0.00; Si 2.19 1.12 -0.09; Ti -0.51 -1.51 2.05; Ti -0.18 2.60 -0.24; Si -0.19 1.21 -2.37; Ti 2.21 -1.58 -0.11; Ti -0.14 -1.56 -2.23; Ti -1.64 1.12 2.03; Si -2.33 -1.69 -0.43; Si -0.17 -3.10 -0.13; N -0.37 0.15 3.21; Si 2.31 -0.20 -2.30; Si -2.39 -0.05 -2.32; Si 1.58 2.65 1.61; Si -3.07 1.69 -0.10; Si 2.43 -1.66 2.34; Ti 2.29 2.53 -2.28; N 0.93 -2.41 3.21; N 2.55 -0.13 3.26; Ti -3.43 -1.37 2.02; Ti -2.45 2.62 -2.34; Si -0.80 3.76 1.91; N -2.00 -2.22 3.16; Si 2.24 -2.98 -2.25; N 1.28 2.56 3.30; Ti 3.92 0.70 2.00; N -3.25 0.42 3.07; Si 1.84 4.11 -0.38; N -1.57 2.80 3.18; Ti 1.08 0.49 -4.43; Ti 0.95 -0.74 4.46; Si -0.08 3.99 -2.42; Si -4.68 -0.39 -0.06; Ti 0.75 -4.16 2.06; Si -2.25 4.13 -0.09; Si -2.58 -3.11 -2.41; Si 4.70 -0.29 -0.21; Si -1.35 -0.91 -4.43; Si 2.08 -4.26 -0.11; Ti -0.23 1.79 4.44; Ti -1.92 -0.51 4.45; Si -0.04 -4.30 -2.34; Si -1.27 1.93 -4.52; Si 1.12 -2.24 -4.44; Si 4.51 2.37 -0.43; Si -2.47 -4.60 -0.12; Si 4.58 0.99 -2.38; Ti -4.70 1.37 1.92; Si 4.55 -2.82 -0.03; Si -0.22 5.37 -0.39; Si -4.78 1.14 -2.23; Ti 2.69 1.61 4.40; Si -4.48 -3.05 0.08; Ti -0.69 -3.17 4.38; Ti 4.66 -1.62 -2.32; N 3.65 -2.60 3.28; Ti -4.84 -1.62 -2.25; Si 1.08 3.23 -4.48; Si 3.39 -0.90 -4.45; N 4.14 2.32 3.18; Ti -3.67 0.50 -4.42; Ti -3.22 2.09 4.33; Ti -0.12 -5.79 -0.22; N -0.02 5.12 2.84; N 1.14 0.89 5.69; N -0.52 -1.50 5.67; N -0.80 -4.92 3.16; Si 3.00 4.86 1.58; Ti 3.62 -4.22 2.05; Ti -1.27 -3.66 -4.50; Si 3.50 1.89 -4.46; N -1.78 1.13 5.67; Ti 3.94 -1.02 4.52; Ti 2.20 -3.39 4.55; N -4.91 -1.94 3.21; Si -3.63 -2.26 -4.49; N 5.46 -0.22 3.07; Ti 1.36 4.22 4.43; Si 2.22 5.36 -2.42; Ti -3.50 -2.92 4.36; N 2.12 -5.00 3.22; N -4.59 3.01 3.17; N 2.39 -1.71 5.73; Si -1.48 -5.98 1.89; Ti -4.70 -0.29 4.42; Ti -1.58 4.44 4.46; N 2.85 4.95 3.30; Si 4.74 4.01 -2.28; Si -4.73 4.01 -2.31; Ti -1.31 4.66 -4.55; N -0.16 3.49 5.65; Ti -2.43 -5.69 -2.47; Ti 5.53 3.17 1.98; Ti 3.48 -3.62 -4.41; Si -3.73 3.24 -4.49; Si 1.00 -0.91 -6.57; N -3.39 -1.28 5.69; N -3.74 -4.63 3.24; Ti -1.32 0.53 -6.64; Si 1.13 -5.06 -4.45; Si -4.78 -4.33 -2.39; Si 1.14 1.91 -6.57; Ti -0.39 0.16 6.98; N 4.03 0.68 5.68; Si -1.28 -2.21 -6.55; Si -4.98 -4.56 2.00; N 0.72 -4.11 5.70; Si 4.80 5.18 0.10; N 2.74 3.28 5.67; N -2.15 -3.89 5.66; Ti 5.57 1.43 4.41; Ti 3.49 4.61 -4.42; Ti 4.27 3.98 4.39; Ti 2.51 -0.05 6.94; Ti 0.88 -2.44 6.95; Ti -2.32 -5.51 4.40; N -3.06 3.71 5.67; Ti 1.20 2.55 6.90; Ti -4.85 -5.66 -0.29; N -4.66 1.35 5.68; Ti 3.43 0.49 -6.65; Ti -2.01 -2.21 6.91; Si -1.36 3.26 -6.65; Si -3.67 -0.87 -6.54; Ti -1.65 2.76 6.90; Si 1.12 6.03 -4.59; Ti 1.07 -3.65 -6.66; Ti -3.26 0.40 6.96; Si -3.71 -5.00 -4.57; Si -3.63 1.87 -6.57; Si 3.48 -2.19 -6.59; Si 5.82 3.20 -4.38; N 5.25 -1.97 5.73; N 3.61 -4.34 5.71; Si 3.39 3.20 -6.55; N 5.74 4.73 3.20; Ti 1.03 4.61 -6.69; N 1.44 5.89 5.64; N 1.01 -0.78 8.19; Ti -6.03 -3.66 -4.48; Ti 3.77 -2.67 6.98; N -0.29 1.82 8.18; Ti 4.66 6.63 -2.16; Ti 4.11 2.33 6.93; N -5.00 -3.67 5.69; N -1.90 -0.55 8.19; Ti -0.74 -4.87 6.89; Ti -3.63 -3.60 -6.76; Ti 2.98 6.62 4.44; Si -1.31 -5.04 -6.73; N 5.63 3.09 5.68; Ti -0.05 5.15 6.91; Ti -5.17 -5.35 4.49; Ti -4.89 -1.99 6.94; Si -0.16 -0.15 -8.72; N 2.62 1.61 8.18; N -0.62 -3.16 8.14; Ti 5.36 -0.27 6.98; Ti -4.54 2.97 6.98; Ti 2.14 -5.06 7.00; Si -4.85 -7.09 -2.41; Ti 2.83 4.96 6.92; N -3.16 2.03 8.21; Ti -3.64 -4.64 6.89; Si -6.00 -2.19 -6.52; Si -0.10 -2.65 -8.73; N 4.33 5.67 5.70; N 3.89 -1.01 8.22; Si 2.18 1.07 -8.82; Si -5.58 -7.08 1.63; Ti -0.05 2.57 -8.80; N 2.25 -3.38 8.22; Ti 2.17 -1.57 -8.81; Si -2.54 1.30 -8.77; Ti -2.48 -1.53 -8.77; N -3.75 -6.30 5.67; N 1.33 4.22 8.14; N -3.50 -2.94 8.14; N -1.54 4.41 8.14; N -5.29 -7.04 3.33; Si 5.89 6.03 -4.33; N -4.76 -0.33 8.20; Ti 1.12 0.90 9.40; Si 3.43 5.98 -6.59; Si 6.50 6.97 -0.22; Ti -0.51 -1.48 9.42; Ti 5.76 6.39 4.38; Ti -1.76 1.10 9.43; Si -4.79 -0.20 -8.54; Si -5.97 -6.39 -4.52; Si 2.35 3.91 -8.74; Si -3.66 -6.28 -6.67; Ti 5.84 4.63 -6.47; Ti 2.40 -1.71 9.45; Si 4.86 0.11 -8.67; N 5.51 1.39 8.18; Ti -0.14 3.49 9.39; N 4.23 4.02 8.17; N -2.24 -5.58 8.11; Si 4.10 -3.22 -8.68; Ti -3.39 -1.31 9.45; Si 2.26 -4.77 -8.68; Ti 5.72 4.73 6.95; Si -2.66 4.09 -8.98; Ti -4.95 2.58 -8.60; Si -0.25 5.39 -8.73; Ti 4.64 2.68 -8.75; Ti 4.04 0.66 9.45; Ti 2.72 3.29 9.40; Ti 0.73 -4.08 9.46; Ti -2.13 -3.91 9.33; Si -6.11 -5.08 -6.66; Si -4.95 -2.59 -8.75; Si -2.49 -4.48 -9.07; N -0.68 0.08 -10.42; N -1.98 2.65 -9.94; N 2.21 -0.05 -10.30; N -3.58 0.26 -9.90; Ti -3.06 3.71 9.39; N 0.60 -2.51 -10.36; Ti -4.70 1.32 9.50; N 1.24 2.57 10.48; N -2.00 -2.27 10.47; N 2.94 6.62 8.21; Ti 5.30 -1.96 9.49; Ti 3.62 -4.33 9.50; N -5.11 -5.37 8.19; N 3.50 -2.67 -10.26; Ti -5.25 -7.01 6.93; Si 4.77 5.23 -8.64; Ti 1.44 5.88 9.43; Ti -6.78 -7.78 4.43; Ti -4.98 -3.72 9.40; Si 5.72 7.31 -6.41; Ti 2.29 6.57 -8.96; Ti 5.61 3.04 9.43; N -1.16 -4.86 -10.35; N 4.11 2.32 10.50; N 5.15 -0.44 -10.32; N -0.34 5.02 -10.45; N 2.46 4.86 -10.31; N 1.72 -5.09 -10.37; Ti -4.95 -5.62 -8.99; Ti 4.31 5.67 9.46; Ti -3.70 -6.33 9.36; N -5.19 -2.19 -10.48; N -4.81 2.88 -10.49; N 5.83 6.40 8.23; Ti -6.08 -7.79 -6.74; N -3.82 -4.74 -10.42; N 5.30 4.58 -10.27; N -6.74 -7.75 8.22; N -5.41 -7.20 -10.34"}, "run_times": ["relaxations with the learned potential PET-MAD, which propose the guest's sites, 3 runs (96 to 253 atoms): 63 to 1,018 s each on 16 vCPUs (AMD EPYC).", "r²SCAN relaxation, 2 runs (96 atoms): 71 to 88 s each on 8 vCPUs (AMD EPYC).", "r²SCAN single point, with a search for lower electronic states, in the DFT code, 2 runs (96 atoms): 318 to 757 s each on 8 vCPUs (AMD EPYC, Intel Xeon).", "PBEsol stresses of the perfect crystal, for its lattice, in the DFT code (6 atoms): 76 s on 16 vCPUs (AMD EPYC).", "PBEsol single point, with a search for lower electronic states, in the DFT code, 2 runs (96 atoms): 182 to 379 s each on 8 vCPUs (AMD EPYC, AMD EPYC 9755).", "RPBE stresses of the perfect crystal, for its lattice, in the DFT code (6 atoms): 59 s on 16 vCPUs (AMD EPYC).", "RPBE single point, with a search for lower electronic states, in the DFT code, 2 runs (96 atoms): 148 to 336 s each on 8 vCPUs (AMD EPYC, AMD EPYC 9755).", "r²SCAN relaxation, 10 runs (253 atoms): 21 to 44 s each on one H100.", "r²SCAN relaxation, 17 runs (253 atoms): 301 to 2,172 s each on 16 vCPUs (AMD EPYC, AMD EPYC 9755, Intel Xeon, Intel Xeon 6975P-C).", "r²SCAN single point, with a search for lower electronic states, in the DFT code (253 atoms): 1,067 s on 32 vCPUs (AMD EPYC).", "r²SCAN single point, with a search for lower electronic states, in the DFT code, 11 runs (253 atoms): 59 to 163 s each on one H100.", "PBEsol single point, with a search for lower electronic states, in the DFT code, 4 runs (253 atoms): 39 to 71 s each on one H100.", "PBEsol single point, with a search for lower electronic states, in the DFT code (253 atoms): 901 s on 32 vCPUs (Intel Xeon).", "RPBE single point, with a search for lower electronic states, in the DFT code, 4 runs (253 atoms): 39 to 102 s each on one H100.", "RPBE single point, with a search for lower electronic states, in the DFT code (253 atoms): 505 s on 32 vCPUs (AMD EPYC).", "r²SCAN single point, with a search for lower electronic states, in the DFT code, in which at least one calculation stopped for want of memory (253 atoms): 2,854 s on 32 vCPUs (Intel Xeon)."]}